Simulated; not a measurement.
{"series": "Capture at the levels of C_N–Zr_Al in wurtzite AlN", "what_changes": "the charge", "about": "These values are gathered from the members' own records, and the series may have further members that aren't given here. A pair of members is compared in the methods that have both. The methods disagree on it if two put it in opposite orders, each by more than any stated margin, and it's otherwise too close to tell if one is within that margin. Signs are counted likewise. A percentage is null where the mean size is within the margin. Agreement between methods doesn't show that they're right.", "quantities": [{"quantity": "the level above the valence band, in eV", "methods_and_checks": ["DFT, in supercells of 120 to 224 sites, with the screened hybrid HSE06, r²SCAN with 1/ε∞ of exact exchange (DD-r²SCAN), the middle-range hybrid HISS and plain r²SCAN. Each has its own band edges and its own curves, along the line between the two charges' minima. A small v is a vacancy. HSE06's levels passed their lab check, missing 55 measured ones, mostly in Si, Ge and GaN, by 0.13 eV on average (10% of the gap), while HISS's and r²SCAN's failed it. HSE06's differences within a host missed by 0.14 eV, nearly their own mean size, its only three in oxides were about 0.4 eV too shallow, and no gate oxide or silicon nitride was checked."], "members": [{"member": "(+3/+2)", "note": "+2 is never the stable charge. Its own record has further notes. It's outside the gap in r²SCAN.", "DD-r²SCAN": 0.57, "HISS": 0.65, "r²SCAN": -0.63}, {"member": "(+1/0)", "HSE06": 1.13, "DD-r²SCAN": 1.68, "HISS": 1.61, "r²SCAN": 0.68}, {"member": "(0/-1)", "note": "Its own record has further notes. It's outside the gap in r²SCAN.", "HSE06": 5.48, "DD-r²SCAN": 6.04, "HISS": 6.04, "r²SCAN": 4.92}]}, {"quantity": "the mean of the two charges' relaxation energies, in eV"}, {"quantity": "the classical barrier to capturing a hole, in eV, where the level is in the gap and the curves give one under 2.5", "methods_and_checks": ["DFT, in supercells of 120 to 224 sites, with the screened hybrid HSE06, r²SCAN with 1/ε∞ of exact exchange (DD-r²SCAN), the middle-range hybrid HISS and plain r²SCAN. Each has its own band edges and its own curves, along the line between the two charges' minima. A small v is a vacancy. These missed their lab check: half of 16 in HSE06 were 0.12 to 2.3 eV where the measured activation energy is under 0.09, so a high one doesn't show that the real capture is slow."], "members": [{"member": "(+3/+2)", "note": "+2 is never the stable charge. Its own record has further notes."}, {"member": "(+1/0)", "note": "r²SCAN's rests on an extended curve.", "HSE06": 0.08, "r²SCAN": 0.0}, {"member": "(0/-1)", "note": "Its own record has further notes. HSE06's is over 2.5."}]}]}